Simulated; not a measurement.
{"formula": "RbKAgP", "space_group": "P2_1/m", "property": "band gap", "method": {"name": "HSE06, without phonons or spin–orbit coupling, but for the values that name the coupling", "program": "dft", "known_error": "In our tests on 80 compounds of Cu or Ag, HSE06 missed the measured gap by 0.35 eV on average, and was usually too narrow."}, "notes": ["Coordinates of k are in the reciprocal axes of the conventional cell."], "structure": {"cell": {"a": 6.199, "b": 5.944, "c": 6.482, "beta": 104.48}, "sites": [["Rb", "2e", 0.4578, 0.25, 0.813], ["K", "2e", 0.8057, 0.25, 0.4813], ["Ag", "2a", 0, 0, 0], ["P", "2e", 0.2364, 0.25, 0.2605]], "relaxed_in": "r²SCAN+rVV10", "starting_structure": "a calculated one from the Open Quantum Materials Database"}, "values": {"band_gap_eV": 1.84, "gap_type": "indirect, but nearly direct", "valence_top_at": "zone-boundary point k = (0.5, 0, −0.5)", "conduction_bottom_at": "Γ", "least_direct_gap_eV": 1.86, "least_direct_gap_at": "Γ", "band_gap_with_spin_orbit_eV": 1.84}, "ground_state": {"method": "r²SCAN+rVV10", "program": "dft", "energy_above_hull_meV_per_atom": 2, "band_gap_eV": 1.44, "magnetic_order": "none"}, "notes_on_the_results": {"notes": ["Spin–orbit coupling doesn't change the gap in r²SCAN on this structure, and so is taken not to change HSE06's."]}, "run_times": {"this_property": ["HSE06 single point with band energies (8 atoms, 72 k-points, bands at 4 k-points): 18 s on 16 vCPUs (Intel Xeon).", "r²SCAN single point, 2 runs (8 atoms): 8 s (36 k-points) and 12 s (168 k-points) on 4 vCPUs.", "r²SCAN single point with band energies, 2 runs (8 atoms, 36 k-points): 5 s (bands at 10 k-points) and 14 s (bands at 111 k-points) on 4 vCPUs.", "r²SCAN+SOC single point with band energies (8 atoms, 36 k-points, with a search for the band edges over many further k-points): 15 s on 16 vCPUs (Intel Xeon).", "Together these used 11 vCPU-minutes.", "Of these, the runs added for a study of the band edges with spin–orbit coupling (methods run: r²SCAN, r²SCAN+SOC) used 6.6 vCPU-minutes.", "A calculation may also rest on runs that weren't added for it."]}}